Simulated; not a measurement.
{"formula": "Mg3PoO6", "space_group": "R-3", "property": "relaxed structure and formation energy", "method": {"name": "r²SCAN", "program": "our DFT code", "known_error": "On oxides and halides in our tests, it missed measured formation enthalpies by 0.07 eV per atom and volumes by 1% on average."}, "notes": ["A learned potential took the relaxation's first steps, and DFT finished it. No distortion of lower symmetry was looked for, except any that an order of spins or orbitals brings, so the crystal may be unstable against one.", "The values with spin–orbit coupling rest on a further run, with no atom moved. All the others leave it out. In our tests on six compounds, our DFT code and VASP differed by 0.01 eV per atom on average in the coupling's effect on the formation energy.", "The hull is built from a list of measured and predicted phases of these elements, in the same method. Most of those were relaxed by a learned potential and then loosely by DFT, which in a few left the potential's cell as it was.", "Without spin–orbit coupling, which lowers free atoms of Tl, Pb, Bi and Po, the cohesive energy is too high.", "The density takes Po's mass number as 209.", "A label such as Po1 counts that element's sites, in the structure's order.", "Rough estimates, from structures that learned potentials relaxed, put some other structures of this formula higher, and DFT didn't calculate them.", "Nearly all the compounds of Po from which the hull is built are copies of like elements' compounds, so a missing competing phase is likelier than usual.", "Polonium has no stable isotope, so this crystal is radioactive."], "caution": "Some of these results are doubtful; see the notes after them.", "values": {"formation_energy_eV_per_atom": -2.084, "energy_above_hull_meV_per_atom": 32, "cohesive_energy_eV_per_atom": 4.52, "band_gap_eV": 2.17, "gap_is_direct": false, "least_direct_gap_eV": 2.34, "density_g_per_cm3": 5.35, "volume_Å3_per_atom": 11.73, "magnetic_order": "none", "formation_energy_with_spin_orbit_eV_per_atom": -2.011, "band_gap_with_spin_orbit_eV": 2.21, "least_direct_gap_with_spin_orbit_eV": 2.36, "dimensions_of_bonding": 3, "is_polar": false, "nearest_neighbours_Å": {"Mg–O": 2.03, "Po–O": 2.03}, "neighbours": {"Mg": "6 O at 2.03 to 2.28 Å", "Po1": "6 O at 2.03 Å [PoO₆ octahedron, angles 83 to 97°]", "Po2": "6 O at 2.03 Å [PoO₆ octahedron, angles 85 to 95°]", "O1": "1 Po at 2.03 Å and 3 Mg (1 at 2.06, 1 at 2.12 and 1 at 2.18 Å)", "O2": "3 Mg (1 at 2.03, 1 at 2.16 and 1 at 2.28 Å) and 1 Po at 2.03 Å"}, "shortest_distances_of_other_pairs_Å": {"Mg–Po": 3.12, "Mg–Mg": 3.21}, "lowest_mixture_of_other_formulas": [{"formula": "MgPoO3", "space_group": "Pnma", "share_of_atoms": 0.5, "formation_energy_eV_per_atom": -1.849, "structure_is_by_analogy": true}, {"formula": "MgO", "space_group": "Fm-3m", "share_of_atoms": 0.4, "formation_energy_eV_per_atom": -2.973, "structure_is_from": "the Materials Project"}, {"formula": "O2", "space_group": "C2/m", "share_of_atoms": 0.1, "formation_energy_eV_per_atom": -0.028, "structure_is_from": "the Materials Project"}], "energy_above_that_mixture_meV_per_atom": 32}, "structure": {"cell": {"a": 8.765, "c": 10.578}, "sites": [["Mg", "18f", 0.04, 0.2641, 0.2122], ["Po", "3a", 0, 0, 0], ["Po", "3b", 0, 0, 0.5], ["O", "18f", 0.0244, 0.1888, 0.8769], ["O", "18f", 0.0277, 0.2105, 0.3999]], "relaxed_in": "r²SCAN", "before_relaxation": {"source": "a guess, made by putting other elements into another crystal's structure, with its cell estimated from like compounds, by learned potentials and a fit to DFT's volumes", "space_group": "R-3", "cell": {"a": 8.773, "c": 10.554}, "sites": [["Mg", "18f", 0.0394, 0.2637, 0.2133], ["Po", "3a", 0, 0, 0], ["Po", "3b", 0, 0, 0.5], ["O", "18f", 0.0249, 0.1886, 0.8752], ["O", "18f", 0.0286, 0.2124, 0.4006]]}}, "notes_on_the_results": {"notes": ["Through its 6 O, Mg shares edges with 4 Mg and 2 Po, and corners with 4 Mg (Mg–O–Mg 121 to 124°) and 2 Po. Through its 6 O, each Po shares edges with 6 Mg, and corners with 6 Mg.", "The formation energy is relative to hcp Mg, simple cubic Po and O₂ molecules.", "The relaxed crystal is itself among the listed phases, one built by analogy with a form of Mg₃TeO₆.", "No moments survive from a start with parallel spins.", "The band gap is indirect, from the zone-boundary point k = (0.5, 0.5, 0) to Γ. The least direct gap lies at Γ. Here k is in the reciprocal axes of the conventional cell.", "Spin–orbit coupling narrows the gap in r²SCAN little, if at all. In our tests on such compounds of Pb, Bi or Po, that gap was typically 20 to 30% narrower than HSE06's, which may itself be too wide."]}, "run_times": {"relaxation_and_ground_state": ["The learned potential PET-MAD, first guess at the structure, which DFT may not use (20 atoms): 14 s on 4 vCPUs (Intel Xeon).", "Our DFT code, r²SCAN single point, 2 runs (20 atoms): 7 s (32 k-points) and 32 s (54 k-points, spin-polarised) on 4 vCPUs (Intel Xeon).", "Our DFT code, r²SCAN single point (20 atoms, 196 k-points): 8 s on 16 vCPUs (Intel Xeon).", "Our DFT code, r²SCAN relaxation (20 atoms, 54 k-points, 8 steps): 19 s on 16 vCPUs (Intel Xeon).", "Our DFT code, r²SCAN single point with band energies (20 atoms, 54 k-points, bands at 63 k-points): 12 s on 16 vCPUs (Intel Xeon).", "Our DFT code, r²SCAN single point with band energies (20 atoms, 54 k-points, bands at 25 k-points): 15 s on 4 vCPUs (Intel Xeon).", "Our DFT code, r²SCAN+SOC single point with band energies (20 atoms, 32 k-points, bands at 10 k-points): 53 s on 16 vCPUs (AMD EPYC).", "Together these used 29 vCPU-minutes."]}}